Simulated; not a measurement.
{"formula": "CsAuO2", "space_group": "Cmcm", "property": "Mössbauer parameters", "of": {"nucleus": "197Au"}, "method": {"name": "r²SCAN", "program": "dft", "known_error": "Those of linear gold(I) were 11 to 38% too small, and those of square-planar gold(III) up to 1.9 mm/s off, most of all where the measured one is near zero."}, "notes": ["Spin–orbit coupling is left out, which can move the gradients at and beside Au. In our tests it moved some heavy elements' by next to nothing, and Bi's in Bi₂Se₃ by over half.", "The remaining notes are on the crystal's structure and ground state.", "In our tests on compounds of Rh, Ir, Pd, Pt or Au with oxygen or a halogen, the gap in r²SCAN was typically 30 to 50% narrower than HSE06's, which may itself be too wide."], "structure": {"cell": {"a": 5.172, "b": 12.608, "c": 6.054}, "sites": [["Cs", "4c", 0, 0.1932, 0.25], ["Au", "4c", 0, 0.4978, 0.25], ["O", "8f", 0, 0.3953, 0.5044]], "relaxed_in": "r²SCAN", "starting_structure": "a calculated one from the Materials Project"}, "values": {"sites": {"Au": {"isomer_shift_mm_per_s": null, "quadrupole_splitting_mm_per_s": -1.63, "Vzz_1e21_V_per_m2": -14.3, "asymmetry": 0.68, "Vzz_axis": "along c"}}}, "ground_state": {"method": "r²SCAN", "program": "dft", "energy_above_hull_meV_per_atom": 0, "magnetic_order": "none"}, "notes_on_the_results": {"notes": ["The parameters are for atoms at rest. Velocities are for the γ ray of 77.3 keV. The splitting has the sign of eQVzz, for the ground level's tabulated quadrupole moment Q of +547 mb (Stone, IAEA, INDC(NDS)-0833, 2021).", "At Au the isomer shift comes out as +2.27 mm/s.", "By Löwdin's projections in the DFT code, Au's d orbitals hold 9.00 electrons, and dxy + dx²−y² − (dxz + dyz)/2 − dz² is +0.39, with z along the axis of Vzz. These counts move charge from anions to cations, so they compare only between sites with like neighbours, and to about 0.03 electron. A positive imbalance makes Vzz more positive, but uneven p orbitals, which aren't counted, often outweigh it.", "The isomer shift is against a source in Pt, from the density at the nucleus by a straight line that is fitted to the measured shifts of 12 sites. It misses those by nearly a fifth of their range, so the shift isn't given as a value."]}, "run_times": {"this_property": ["r²SCAN single point with electric field gradients (8 atoms, 200 k-points): 29 s on 4 vCPUs (Intel Xeon).", "r²SCAN single point (8 atoms, 200 k-points): 11 s on 4 vCPUs (Intel Xeon).", "Together these used 2.7 vCPU-minutes."]}}